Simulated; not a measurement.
{"formula": "C7H3Br2N", "space_group": "C2/m", "property": "effective masses", "method": {"name": "r²SCAN+rVV10 without spin–orbit coupling or phonons, as the bare bands' conductivity masses, averaged over each edge's carriers at 300 K", "program": "The DFT code and BoltzTraP2 26.3.1"}, "notes": ["A carrier's mass is the harmonic mean over directions.", "The distance to the next band is the least at one k-point, among the states within 0.1 eV of the edge.", "A density-of-states mass gives the effective density of states at 300 K, and can lie under the conductivity mass where a band isn't parabolic.", "Coordinates of k are in the reciprocal axes of the conventional cell.", "The remaining notes are on the crystal's structure and ground state.", "In a crystal of molecules, the gap in r²SCAN+rVV10 was typically 35 to 45% narrower than by G₀W₀ in our tests."], "values": {"electron_mass_mₑ": 8.2, "electron_masses_by_direction_mₑ": {"along c": 3.3, "normal to the bc plane": 26, "along b": 39}, "electron_density_of_states_mass_mₑ": 6.1, "effective_density_of_conduction_states_at_300_K_per_cm3": 3.8e+20, "conduction_bottom_at": "zone-boundary point k = (1, 0, −0.5)", "distance_to_the_next_conduction_band_eV": 0.02, "hole_mass_mₑ": 6.7, "hole_masses_by_direction_mₑ": {"at 19° from [101]": 5.2, "along b": 6.7, "at 20° from c": 9.8}, "hole_density_of_states_mass_mₑ": 7.7, "effective_density_of_valence_states_at_300_K_per_cm3": 5.3e+20, "valence_top_at": "zone-boundary point k = (0, 1, 0)", "distance_to_the_next_valence_band_eV": 0.0}, "structure": {"cell": {"a": 18.125, "b": 21.079, "c": 3.878, "beta": 101.48}, "sites": [["C", "4g", 0, 0.1122, 0], ["C", "4g", 0, 0.2447, 0], ["C", "4g", 0, 0.312, 0], ["C", "4i", 0.183, 0, 0.5837], ["C", "4i", 0.254, 0, 0.4824], ["C", "4i", 0.3938, 0, 0.2843], ["C", "8j", 0.0604, 0.1446, 0.9115], ["C", "8j", 0.06, 0.2103, 0.9124], ["C", "8j", 0.1402, 0.4425, 0.6656], ["C", "8j", 0.2095, 0.4429, 0.5672], ["H", "4g", 0, 0.0608, 0], ["H", "4i", 0.4478, 0, 0.2043], ["H", "8j", 0.1068, 0.1188, 0.8405], ["H", "8j", 0.1127, 0.3981, 0.7024], ["N", "4g", 0, 0.367, 0], ["N", "4i", 0.1253, 0, 0.669], ["Br", "8j", 0.1413, 0.256, 0.7959], ["Br", "8j", 0.2434, 0.1339, 0.514]], "relaxed_in": "r²SCAN+rVV10", "starting_structure": "a measured one from the Crystallography Open Database"}, "ground_state": {"method": "r²SCAN+rVV10", "program": "dft", "energy_above_hull_meV_per_atom": 361, "magnetic_order": "none"}, "notes_on_the_results": {"on_the_method": {"known_error": "We have no test on crystals of molecules or on bands as narrow as its electrons' and holes', whose masses depend strongly on the functional, and whose real carriers often hop as small polarons."}}, "run_times": {"this_property": ["r²SCAN+rVV10 single point with band energies, 7 runs (52 atoms, 20 k-points): from 9 s (bands at 1 k-point) to 49 s (bands at 320 k-points) on 16 vCPUs, summing to 4.0 min.", "BoltzTraP2, band interpolation and Boltzmann transport (52 atoms, 11 bands, 615 irreducible k-points): 12 s on 4 vCPUs (Intel Xeon).", "Together these used 65 vCPU-minutes."]}}